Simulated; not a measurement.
{"formula": "Mg2Ag5Sn2", "space_group": "Amm2", "property": "optical response and colour of a metal", "method": {"name": "r²SCAN", "program": "dft", "known_error": "In our tests on 21 metals, its reflectance near 633 nm missed the measured one by 4 percentage points in the median, but by 19 to 28 in copper, TiN and AuAl₂, and in an earlier test by 38 in VN."}, "notes": ["The spectrum is that of independent particles, without local fields or spin–orbit coupling. The free electrons' damping isn't calculated, but taken as 0.1 eV. The transitions between bands are smeared by 0.1 eV, and their lifetimes, which would smooth peaks and dips, are left out.", "A reflectance is a flat surface's at normal incidence, and the colour is that of its mirror reflection in daylight. They and ε are means over polarisations. The film is free-standing and has that mean ε, and the sunlight is AM1.5G. The sphere is far smaller than the wavelength, and a value for a range is a mean over photon energy.", "r²SCAN puts the filled d bands of Ag too high, so any transitions from them begin too low, in a true metal by some tenths of an eV.", "The lowest plasmon is taken as the first energy at which ε₁ rises through zero with an ε₂ under 2, or under 5 if that zero is sharp. The strongest peak of energy loss can lie far higher. Over 8 eV ε₁ often grazes zero, so the plasmon can be many eV wide, and another zero could have counted. Its energy hasn't been tested against measurement.", "The remaining notes are on the crystal's structure and ground state.", "r²SCAN puts grey tin, the reference for Sn, about 0.1 eV per atom too far below white tin, the metal (against the real difference in Mehl et al., arXiv:2010.07168). So a metal's formation energy can be about 0.1 eV too high for each Sn atom, as our fit to measured intermetallics also finds, with a wide scatter. That changes its energy above the hull only where elemental Sn is a competing phase."], "structure": {"cell": {"a": 8.389, "b": 4.622, "c": 9.292}, "sites": [["Mg", "4c", 0.296, 0, 0], ["Ag", "2a", 0, 0, 0.1346], ["Ag", "4c", 0.1772, 0, 0.7114], ["Ag", "4c", 0.3319, 0, 0.315], ["Sn", "2a", 0, 0, 0.436], ["Sn", "2b", 0.5, 0, 0.6157]], "relaxed_in": "r²SCAN", "starting_structure": "a calculated one from the Alexandria database"}, "values": {"unscreened_plasma_energy_of_free_electrons_eV": 5.59, "least_unscreened_plasma_energy_over_polarisations_eV": 5.41, "polarisation_of_plasmon_and_onset": "none, as they are those of the mean ε", "lowest_plasmon_eV": 10.18, "interband_onset_eV": null, "reflectance_percent": {"450 nm": 72, "550 nm": 70, "633 nm": 71, "650 nm": 72}, "permittivity_at_633_nm": {"ε1": -17, "ε2": 24}, "interband_ε2": {"0.5 eV": 49, "0.75 eV": 51, "1 eV": 46, "1.25 eV": 41, "1.5 eV": 35, "2 eV": 22, "3 eV": 10, "5 eV": 2.9}, "plasmonic_quality_−ε1/ε2_at_633_nm": 0.73, "colour_CIELAB": {"L*": 87, "a*": 0, "b*": -2, "C*": 2}, "sunlight_absorbed_by_an_opaque_piece_percent": 28, "daylight_through_a_10_nm_film_percent": 18, "width_of_hyperbolic_range_eV": 0.0, "absorption_of_a_small_sphere_in_water_um2_per_um3": {"400 to 700 nm": 11, "700 to 1350 nm": 3.6}, "mean_interband_ε2_from_800_to_2500_nm": 44}, "ground_state": {"method": "r²SCAN", "program": "dft", "energy_above_hull_meV_per_atom": 108, "magnetic_order": "none"}, "notes_on_the_results": {"notes": ["The free electrons' plasma energy is 5.59 eV (5.4 along a, 5.7 along b and 5.7 along c). With the transitions between bands, the lowest plasmon lies at 10.18 eV, where the mean ε₁ rises through zero and ε₂, with the free electrons' part, is 1.3.", "The mean ε₂ of the transitions between bands is already over 1 at 0.3 eV, the lowest energy that is looked at, so no onset is given. A clear window, in which it stays under 1 just above the plasmon, is looked for only where the plasmon lies under 5 eV.", "At 633 nm, by axis, ε is −20 + 29i along a, −5.5 + 22i along b and −26 + 21i along c. Depending on the polarisation, it reflects 73% along a, 60% along b and 80% along c, a contrast of 20 points.", "The absorption of a small sphere of it in water has no strong, clear peak between 0.5 and 5 eV, but rises to 178 μm² per μm³ by 5 eV. The sphere's plasmon needs ε₁ near −3.5 and a small ε₂."]}, "run_times": {"this_property": ["r²SCAN single point with independent-particle optics (9 atoms, 400 k-points, 200-point k-mesh for the optics, 126 bands, k·p interpolation between the k-points): 1.9 min on 4 vCPUs (AMD EPYC)."]}}